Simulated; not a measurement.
{"formula": "PrFe2", "space_group": "Fd-3m", "property": "magnetic moments under pressure", "method": {"name": "r²SCAN, from cells of slightly less and more volume with the shape and atoms relaxed, at 0 K", "program": "our DFT code", "known_error": "In our tests of r²SCAN on three strongly magnetic metals, the net moment's fall with pressure was within 12% of the measured one in two of them, but three times too small in YFe₂, and in 29 crystals whose d ln m/d ln V was 1 or more, another meta-GGA found no magnetic order in half, and typically differed by a factor of two in the rest; none of those tests used our PAW files with 4f in the core."}, "notes": ["The remaining notes are on the crystal's structure and ground state.", "A real form can lie above another if it is made at high pressure or temperature. DFT can also misrank two forms, as r²SCAN puts rutile above anatase, and hcp Co above bcc.", "Pr is calculated as trivalent, with its 4f electrons held in the core, so their moment and levels are left out. Its PAW file is pslibrary's, regenerated with an added f projector that was set by agreement with VASP.", "r²SCAN puts the magnetic metals Cr, Fe and Co too low in energy beside many of their compounds, so one that has been made can seem unstable, most of all where that element is among its competing phases.", "r²SCAN can give a metal moments that are too large, or that the real one lacks, and can choose the wrong order."], "caution": "The crystal's structure or ground state is in some doubt; see the notes after the results.", "structure": {"origin_choice": 2, "cell": {"a": 7.542}, "sites": [["Pr", "8a", 0.125, 0.125, 0.125], ["Fe", "16d", 0.5, 0.5, 0.5]], "relaxed_in": "r²SCAN", "starting_structure": "a calculated one from the Materials Project"}, "values": {"log_moment_slope_with_log_volume": 0.8, "hydrostatic_bulk_modulus_GPa": 88.8}, "ground_state": {"method": "r²SCAN", "program": "our DFT code", "energy_above_hull_meV_per_atom": 221, "magnetic_order_without_4f_moments": "ferromagnetic"}, "notes_on_the_results": {"notes": ["With 2% less and more volume (steps of 0.02 in ln V), and the shape and atoms relaxed, in the same magnetic order, the pressure changes by +1.84 and −1.71 GPa, which is a bulk modulus of 88.8 GPa.", "The integral of the spin density's size, which is 2.23 μB per atom, changes by −1.61% when squeezed and by +1.59% when stretched, so d ln m/d ln V is 0.80. The net moment changes by −0.014 and +0.011 μB per formula unit.", "The remaining notes are on the crystal's structure and ground state.", "Another structure of this formula, one built by analogy with a form of TbFe₂, in space group P6_3/mmc, lies 30 meV per atom below the crystal."]}, "run_times": {"this_property": ["Our DFT code, r²SCAN relaxation in a fixed cell, 3 runs (6 atoms, 1,024 k-points, spin-polarised, 1 step): 6 to 8 s each on 16 vCPUs (AMD EPYC), summing to 22 s."]}}